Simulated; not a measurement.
{"formula": "Sr4Al3Ge", "space_group": "Pmm2", "property": "plasma frequency and Fermi velocity", "method": {"name": "r²SCAN", "program": "The DFT code and BoltzTraP2 26.3.1", "known_error": "In our tests on 28 metals, its plasma frequencies missed the measured ones by 13% in the median and were mostly too high, most of all in the magnets Fe and FeSn, at 1.7 and 2.6 times the measured."}, "notes": ["BoltzTraP2 interpolated the bands from 384 irreducible k-points. The sums over the Fermi surface are at 300 K, without spin–orbit coupling. The plasma frequency is Drude's, unscreened. All electrons are taken to have one mean free path λ, which isn't calculated. Correlations that make electrons heavier are left out.", "These are the figures of the magnetic order that is given, and can change much with that order."], "caution": "The crystal's structure or ground state is in some doubt; see the notes after the results.", "structure": {"cell": {"a": 4.436, "b": 4.83, "c": 12.078}, "sites": [["Sr", "1a", 0, 0, 0], ["Sr", "1b", 0, 0.5, 0.4967], ["Sr", "1c", 0.5, 0, 0.2766], ["Sr", "1d", 0.5, 0.5, 0.788], ["Al", "1a", 0, 0, 0.7001], ["Al", "1b", 0, 0.5, 0.1962], ["Al", "1c", 0.5, 0, 0.5838], ["Ge", "1d", 0.5, 0.5, 0.0724]], "relaxed_in": "r²SCAN", "starting_structure": "a calculated one from the Alexandria database"}, "values": {"plasma_frequency_eV": 2.31, "rms_fermi_velocity_1e5_m_per_s": 3.14, "resistivity_times_mean_free_path_1e-16_ohm_m2": 32.0, "lowest_plasma_frequency_eV": 1.4, "highest_plasma_frequency_eV": 2.8, "resistivity_times_mean_free_path_along_best_axis_1e-16_ohm_m2": 24.0, "resistivity_times_mean_free_path_along_worst_axis_1e-16_ohm_m2": 65.4, "spin_polarisation_of_current_percent": -13}, "ground_state": {"method": "r²SCAN", "program": "dft", "energy_above_hull_meV_per_atom": 64, "magnetic_order": "ferromagnetic", "kind_of_order_is_decided_in_this_method": false}, "notes_on_the_results": {"notes": ["The plasma frequency is 2.80 eV along b, 2.49 along a and 1.40 along c, with a root mean square of 2.31.", "The resistivity times λ is 24.0 × 10⁻¹⁶ Ω m² along b, 27.1 along a and 65.4 along c, with a harmonic mean of 32.0.", "The mean plasma frequency is 1.52 eV for the majority spin and 1.74 eV for the minority spin, which add in squares. In these sums the two spins have 0.32 and 0.35 states per eV and atom, with root-mean-square velocities of 3.00 and 3.26 × 10⁵ m/s. With one relaxation time, the current's spin polarisation is 13%, in favour of the minority spin.", "The remaining notes are on the crystal's structure and ground state.", "The magnetic order is undecided, since no order with opposed spins was tried. DFT often gives a metal weak moments that the real one lacks, so this one's may not be real."]}, "run_times": {"this_property": ["r²SCAN single point with band energies, 5 runs (8 atoms, 336 k-points, spin-polarised): from 27 s (bands at 150 k-points) to 44 s (bands at 320 k-points) on 16 vCPUs (AMD EPYC), summing to 3.0 min.", "BoltzTraP2, band interpolation and Boltzmann transport, 3 runs (8 atoms): from 4 s (11 bands, 64 irreducible k-points) to 5 s (12 bands, 384 irreducible k-points) on 4 vCPUs (AMD EPYC), summing to 13 s.", "Together these used 49 vCPU-minutes."]}}